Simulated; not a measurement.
{"formula": "V4WRu3", "space_group": "Pmmm", "property": "relaxed structure and formation energy", "method": {"name": "r²SCAN", "program": "dft", "known_error": "On magnetic metals in our tests, it missed measured formation enthalpies by 0.08 eV per atom and volumes by 2% on average. Its competing phases and elements may have used any of our builds. Put on one zero, their energies agreed within 0.13 meV per atom in nine of ten, but about one magnetic run in fifty ended in another state."}, "notes": ["A learned potential took the relaxation's first steps, and DFT finished it. No distortion of lower symmetry was looked for, except any that an order of spins or orbitals brings, so the crystal may be unstable against one.", "The values with spin–orbit coupling rest on a further run, with no atom moved and the spins started along c. All the others leave it out.", "The hull is built from a list of measured and predicted phases of these elements, in the same method. Most of those were relaxed by a learned potential and then loosely by DFT, which in a few left the potential's cell as it was.", "In our tests the cohesive energies of 22 transition metals missed by 0.4 eV per atom on average, and a compound carries its elements' errors in proportion.", "The states at the Fermi level are averaged over about 0.1 eV.", "A label such as V1 counts that element's sites, in the structure's order.", "The formation energy is relative to bcc V, bcc W and hcp Ru.", "Our list of phases has no other structure of this formula, so none was compared.", "r²SCAN can give a metal moments that are too large, or that the real one lacks, and can choose the wrong order."], "structure": {"cell": {"a": 3.01, "b": 4.256, "c": 8.512}, "sites": [["V", "1a", 0, 0, 0], ["V", "1c", 0, 0, 0.5], ["V", "2r", 0, 0.5, 0.2486], ["W", "1f", 0.5, 0.5, 0], ["Ru", "1h", 0.5, 0.5, 0.5], ["Ru", "2s", 0.5, 0, 0.2549]], "relaxed_in": "r²SCAN", "before_relaxation": {"source": "a calculated one from the Alexandria database", "space_group": "Pmmm", "cell": {"a": 3.027, "b": 4.285, "c": 8.57}, "sites": [["V", "1a", 0, 0, 0], ["V", "1c", 0, 0, 0.5], ["V", "2r", 0, 0.5, 0.2471], ["W", "1f", 0.5, 0.5, 0], ["Ru", "1h", 0.5, 0.5, 0.5], ["Ru", "2s", 0.5, 0, 0.256]]}}, "values": {"formation_energy_eV_per_atom": -0.286, "energy_above_hull_meV_per_atom": 20, "cohesive_energy_eV_per_atom": 5.98, "band_gap_eV": 0.0, "states_at_fermi_level_per_eV_per_atom": 0.92, "unenhanced_sommerfeld_coefficient_mJ_per_K2_per_mol_of_atoms": 2.16, "density_g_per_cm3": 10.52, "volume_Å3_per_atom": 13.63, "magnetic_order": "ferromagnetic", "kind_of_order_is_decided_in_this_method": true, "net_moment_μB_per_formula_unit": 1.29, "formation_energy_with_spin_orbit_eV_per_atom": -0.282, "band_gap_with_spin_orbit_eV": 0.0, "states_at_fermi_level_with_spin_orbit_per_eV_per_atom": 0.92, "dimensions_of_bonding": 3, "is_polar": false, "nearest_neighbours_Å": {"V–Ru": 2.57, "V–W": 2.6}, "neighbours": {"V1": "4 W at 2.61 Å, 4 Ru at 2.64 Å and 6 V (4 at 3.00 and 2 at 3.01 Å)", "V2": "8 Ru (4 at 2.57 and 4 at 2.61 Å) and 6 V (2 at 3.01 and 4 at 3.02 Å)", "V3": "2 W at 2.60 Å, 6 Ru (4 at 2.61 and 2 at 2.62 Å) and 6 V (2 at 3.00, 2 at 3.01 and 2 at 3.02 Å)", "W": "8 V (4 at 2.60 and 4 at 2.61 Å), 2 W at 3.01 Å and 4 Ru at 3.04 Å", "Ru1": "8 V (4 at 2.61 and 4 at 2.62 Å) and 6 Ru (4 at 2.98 and 2 at 3.01 Å)", "Ru2": "8 V (2 at 2.57, 4 at 2.61 and 2 at 2.64 Å), 4 Ru (2 at 2.98 and 2 at 3.01 Å) and 2 W at 3.04 Å"}, "lowest_mixture_of_other_formulas": [{"formula": "V5Ru3", "space_group": "Cmmm", "share_of_atoms": 0.688, "formation_energy_eV_per_atom": -0.367, "structure_is_from": "Alexandria"}, {"formula": "V3Ru5", "space_group": "Pbam", "share_of_atoms": 0.188, "formation_energy_eV_per_atom": -0.29, "structure_is_by_analogy": true}, {"formula": "W", "share_of_atoms": 0.125}], "energy_above_that_mixture_meV_per_atom": 20}, "run_times": {"relaxation_and_ground_state": ["The learned potential PET-OMat, first guess at the structure, which DFT may not use (8 atoms): 10 s on 4 vCPUs (AMD EPYC).", "r²SCAN single point, 6 runs (8 atoms): from 11 s (288 k-points, light settings) to 20 s (256 k-points, spin-polarised, light settings) on 4 vCPUs (AMD EPYC), summing to 99 s.", "r²SCAN single point, 10 runs (spin-polarised): from 14 s (16 atoms, 144 k-points, light settings) to 45 s (16 atoms, 384 k-points) on 16 vCPUs (AMD EPYC), summing to 3.9 min.", "r²SCAN relaxation, 5 runs (spin-polarised): from 14 s (8 atoms, 324 k-points, 5 steps) to 72 s (16 atoms, 384 k-points, 5 steps) on 16 vCPUs (AMD EPYC), summing to 3.2 min.", "r²SCAN single point (8 atoms, 288 k-points, spin-polarised, light settings): 3.9 min on 4 vCPUs (AMD EPYC).", "r²SCAN single point, 10 runs (16 atoms, spin-polarised, light settings): from 50 s to 1.7 min (both of those: 144 k-points) on 16 vCPUs (AMD EPYC), summing to 12 min.", "r²SCAN single point with band energies (8 atoms, 768 k-points, bands at 342 k-points, spin-polarised): 20 s on 16 vCPUs (AMD EPYC).", "r²SCAN single point with density of states (8 atoms, 216 k-points, 1,728-point k-mesh for the density of states, spin-polarised): 13 s on 16 vCPUs (AMD EPYC).", "r²SCAN+SOC single point with density of states (8 atoms, 216 k-points, 1,728-point k-mesh for the density of states): 42 s on 16 vCPUs (AMD EPYC).", "Together these used 6.0 vCPU-hours."]}}